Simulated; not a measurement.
{"formula": "Hf2GeN", "space_group": "P6_3/mmc", "property": "optical response and colour of a metal", "method": {"name": "r²SCAN", "program": "dft", "known_error": "In our tests on 21 metals, its reflectance near 633 nm missed the measured one by 4 percentage points in the median, but by 19 to 28 in copper, TiN and AuAl₂, and in an earlier test by 38 in VN."}, "notes": ["The spectrum is that of independent particles, without local fields or spin–orbit coupling. The free electrons' damping isn't calculated, but taken as 0.1 eV. The transitions between bands are smeared by 0.1 eV, and their lifetimes, which would smooth peaks and dips, are left out.", "A reflectance is a flat surface's at normal incidence, and the colour is that of its mirror reflection in daylight. They and ε are means over polarisations. The film is free-standing and has that mean ε, and the sunlight is AM1.5G. The sphere is far smaller than the wavelength, and a value for a range is a mean over photon energy. The dip is the lowest clear local minimum from 390 to 750 nm, and its place is only rough.", "The lowest plasmon is taken as the first energy at which ε₁ rises through zero with an ε₂ under 2, or under 5 if that zero is sharp. The strongest peak of energy loss can lie far higher. Over 8 eV ε₁ often grazes zero, so the plasmon can be many eV wide, and another zero could have counted. Its energy hasn't been tested against measurement."], "structure": {"cell": {"a": 3.24, "c": 13.356}, "sites": [["Hf", "4f", "1/3", "2/3", 0.5935], ["Ge", "2c", "1/3", "2/3", 0.25], ["N", "2a", 0, 0, 0]], "relaxed_in": "r²SCAN", "starting_structure": "a calculated one from the Alexandria database"}, "values": {"unscreened_plasma_energy_of_free_electrons_eV": 6.12, "least_unscreened_plasma_energy_over_polarisations_eV": 4.11, "polarisation_of_plasmon_and_onset": "across c", "lowest_plasmon_eV": 17.19, "interband_onset_eV": null, "reflectance_percent": {"450 nm": 53, "550 nm": 53, "633 nm": 55, "650 nm": 56}, "permittivity_at_633_nm": {"ε1": -3.0, "ε2": 17}, "dip_in_reflectance": {"wavelength_nm": 560, "reflectance_percent": 52}, "interband_ε2": {"0.5 eV": 45, "0.75 eV": 39, "1 eV": 28, "1.25 eV": 25, "1.5 eV": 22, "2 eV": 16, "3 eV": 14, "5 eV": 6.8}, "plasmonic_quality_−ε1/ε2_at_633_nm": 0.18, "colour_CIELAB": {"L*": 78, "a*": 1, "b*": 0, "C*": 1}, "sunlight_absorbed_by_an_opaque_piece_percent": 37, "daylight_through_a_10_nm_film_percent": 26, "width_of_hyperbolic_range_eV": 0.0, "absorption_of_a_small_sphere_in_water_um2_per_um3": {"400 to 700 nm": 15, "700 to 1350 nm": 5.3}, "mean_interband_ε2_from_800_to_2500_nm": 31}, "ground_state": {"method": "r²SCAN", "program": "dft", "energy_above_hull_meV_per_atom": 119, "magnetic_order": "none"}, "notes_on_the_results": {"notes": ["The DFT code found the electrons' ground state again for the spectrum, with its own PAW datasets, at the structure that an earlier build had relaxed. The spectrum's ε₁ includes, at each photon energy, the part from the empty bands above those that are summed, and from the atoms' cores where their datasets allow that.", "The free electrons' plasma energy is 6.12 eV (6.9 across c and 4.1 along c). The plasmon is given for light polarised across c, where the crystal conducts best. That polarisation's ε₁ first rises through zero at 4.79 eV, but with an ε₂ of 5.4 that is too damped to count as a plasmon. The lowest zero that is sharp, or has little loss, is the plasmon at 17.19 eV.", "Up to 8 eV, the mean ε₂ of the transitions between bands has a local peak of 45 at 0.5 eV. For light polarised across c, the ε₂ of the transitions between bands is already over 1 at 0.3 eV, the lowest energy that is looked at, so no onset is given. A clear window, in which it stays under 1 just above the plasmon, is looked for only where the plasmon lies under 5 eV.", "At 633 nm, by axis, ε is −7.2 + 18i across c and 5.3 + 15i along c. Depending on the polarisation, it reflects 61% across c and 45% along c, a contrast of 16 points.", "Between 0.5 and 5 eV, a small sphere of it in water absorbs with its most prominent peak at 4.34 eV, where its cross-section for each volume is 75 μm² per μm³ and ε is −2.3 + 5.1i for the polarisation that absorbs most. The sphere's plasmon needs ε₁ near −3.5 and a small ε₂.", "From 1.62 eV to 3.40 eV, ε₁ is negative for one polarisation and positive for another, and that is the widest of several such stretches. But to count as hyperbolic it has to be larger in size than ε₂ in both, and no such range is 0.05 eV wide. Within that stretch it comes nearest at 2.01 eV, where ε is −6.6 + 18i across c and 5.7 + 15i along c.", "ε₁ only grazes zero at the plasmon of 17.19 eV, so a small change in ε₁ would remove that crossing. At energies just above the plasmon it stays under 0.01, and it turns negative again at 17.26 eV. Its widest positive stretch after that is from 19.29 eV to the spectrum's end, at 24.00 eV."]}, "run_times": {"this_property": ["r²SCAN single point with independent-particle optics (8 atoms, 676 k-points, 60 empty bands, k·p interpolation between the k-points): 29 s on 16 vCPUs (Intel Xeon)."]}}